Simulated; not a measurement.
{"material": "YCuIn", "space_group": "P-62m (189)", "method": "Plane-wave PAW DFT in our DFT code, on a perfect, fully ordered crystal, which may really be disordered, or stable only at another pressure or temperature. The main method, r²SCAN, relaxed it at 0 K within its space group, and searched its primitive cell for a lower electronic or magnetic state. Its Fermi surface is in r²SCAN, PBEsol, LAK (the meta-GGA of Lebeda, Aschebrock and Kümmel), HSE06 and r²SCAN with spin–orbit coupling, all from that structure and any moments, with no further search. Spin–orbit coupling is left out unless it's named. The interpolated bands were cut into sheets at a row of energies, for a thermal mean at 295 K, and Chambers's formula was summed over the electrons' semiclassical orbits on them, without magnetic breakdown. Except in any section on phonons, the scattering isn't calculated. Every state is assumed to have either the same mean free path λ or the same relaxation time, whose size then cancels from the weak-field Hall coefficient.", "definitions": "The Hall tensor R is that of E = (R B) × J, and is negative for electrons. Its mean is a third of its trace. The Hall density is 1/|eR|, from that mean, and counts the carriers only for a single round pocket. ρλ is the resistivity times an equal path, and its mean is that of the mean conductivity. The Hall mobility is the size of the mean R over the mean resistivity, so in an anisotropic metal it mixes directions. It's left out where the anisotropy is extreme, or puts it above the mobility for every choice of axes. The ballistic conductance is per area of the named plane. x lies along a, y in the plane of a and b, and z at right angles to both.", "tests": "Our tests, as shares of a Hall tensor's largest component (or of 0.5e-10 m³/C, if that is more), for assumed scattering: in the main method, finer meshes and sheets moved about 4,000 metals' tensors at 0 K by a median 0.3%, about one in 100 by over 10%, and the worst by 56%. Our own sum over the triangles stands in for the orbits where the usual sheets failed, where ρλ differs over tenfold between directions, or where the tensors at 0 and 295 K lie very far apart. In PBEsol, VASP with BoltzTraP2 repeated 131 cells of up to 8 atoms within a median 2.5% for equal paths and 5% for equal times, though a tenth were over about 20% off, and the worst 73%. The finer settings moved the mean transverse magnetoresistance at 100 T nm by a median 0.3% of itself and up to 20%, where it's over 0.001%. HSE06's k-mesh is twice as coarse as the others', and neither it nor the phonons' meshes were tested.", "lab_check": "Our Hall coefficients missed their lab check, which was fixed beforehand for equal paths. In 15 nonmagnetic compounds at room temperature, two of them silicides and none an aluminide, the main method's differed from the measured ones by a median 59%, with one sign wrong, and 5 of 14 elements' signs were wrong too. For equal times the compounds' differed by 57%, with no sign wrong. With the phonons' own scattering they differed by 39%, with no sign wrong, in the 14 that gave a value. Most of the measurements are of films or were read off figures, and three doubtful ones were left out. Other studies of three of our worst misses, which we looked for only afterwards, differ from those used by up to tenfold and lie nearer to ours, so these figures may overstate our errors up to twofold.", "series": ["Crystals in P-62m with 3 In, 3 Y and 1+2 X in the primitive cell: Hall coefficients"], "doubts": ["Some of these results are doubtful; see the notes after them."], "with_the_phonons'_scattering": "Its phonons weren't calculated, so its stability is unchecked too.", "Hall_coefficient_at_295_K_for_assumed_scattering_1e-10_m3_C": {"r²SCAN": {"equal_mean_free_paths": {"field along a": 1.95, "field along c": 16.8, "mean": 6.9}, "equal_relaxation_times": {"field along a": 2.42, "field along c": 21.8, "mean": 8.87}}, "PBEsol": {"equal_mean_free_paths": {"field along a": 1.73, "field along c": 15.2, "mean": 6.24}, "equal_relaxation_times": {"field along a": 2.31, "field along c": 20.3, "mean": 8.31}}, "LAK": {"equal_mean_free_paths": {"field along a": 2.17, "field along c": 18.0, "mean": 7.44}, "equal_relaxation_times": {"field along a": 2.48, "field along c": 22.8, "mean": 9.24}}, "HSE06": {"equal_mean_free_paths": {"field along a": 2.07, "field along c": 15.2, "mean": 6.44}, "equal_relaxation_times": {"field along a": 2.05, "field along c": 19.1, "mean": 7.73}}, "r²SCAN with spin–orbit coupling": {"equal_mean_free_paths": {"field along a": 2.0, "field along c": 16.9, "mean": 6.98}, "equal_relaxation_times": {"field along a": 2.14, "field along c": 22.1, "mean": 8.79}}}, "its_mean_for_equal_paths": {"sign": "All 5 methods with a value have it positive, though they share that assumption.", "range_across_methods_1e-10_m3_C": 1.2, "as_percent_of_their_mean_size": 18.0}, "from_that_mean": {"r²SCAN": {"sign": "as of holes", "Hall_density_1e22_per_cm3": 0.905, "Hall_density_per_atom": 0.189, "Hall_mobility_for_each_nm_of_path_cm2_V_s": 3.55}, "PBEsol": {"sign": "as of holes", "Hall_density_1e22_per_cm3": 1.0, "Hall_density_per_atom": 0.209, "Hall_mobility_for_each_nm_of_path_cm2_V_s": 3.21}, "LAK": {"sign": "as of holes", "Hall_density_1e22_per_cm3": 0.839, "Hall_density_per_atom": 0.176, "Hall_mobility_for_each_nm_of_path_cm2_V_s": 3.81}, "HSE06": {"sign": "as of holes", "Hall_density_1e22_per_cm3": 0.969, "Hall_density_per_atom": 0.203, "Hall_mobility_for_each_nm_of_path_cm2_V_s": 3.36}, "r²SCAN with spin–orbit coupling": {"sign": "as of holes", "Hall_density_1e22_per_cm3": 0.894, "Hall_density_per_atom": 0.187, "Hall_mobility_for_each_nm_of_path_cm2_V_s": 3.56}}, "by_band_in_r²SCAN_for_equal_paths": {"about": "The bands near the Fermi level, upwards in energy, but for those with next to no part. Two that a screw axis sticks together on a face of the zone count as one.", "bands": [{"percent_of_the_conductivity": 4.8, "part_of_the_mean_Hall_coefficient_1e-10_m3_C": 1.8}, {"percent_of_the_conductivity": 23.2, "part_of_the_mean_Hall_coefficient_1e-10_m3_C": 3.85}, {"percent_of_the_conductivity": 24.4, "part_of_the_mean_Hall_coefficient_1e-10_m3_C": 0.355}, {"percent_of_the_conductivity": 22.0, "part_of_the_mean_Hall_coefficient_1e-10_m3_C": 0.231}, {"percent_of_the_conductivity": 25.5, "part_of_the_mean_Hall_coefficient_1e-10_m3_C": 0.666}]}, "magnetoresistance": {"about": "The rise of the resistivity in a field, in % and to no finer than 0.001, for equal paths. It depends only on the field times the path. A mean is over fields and currents along x, y and z. These values have no lab check.", "transverse_mean": {"r²SCAN": {"100 T nm": 1.2, "1000 T nm": 33.0}, "PBEsol": {"100 T nm": 1.1, "1000 T nm": 33.0}, "LAK": {"100 T nm": 1.3, "1000 T nm": 34.0}, "HSE06": {"100 T nm": 1.3, "1000 T nm": 36.0}, "r²SCAN with spin–orbit coupling": {"100 T nm": 1.0, "1000 T nm": 32.0}}, "longitudinal_mean": {"r²SCAN": {"100 T nm": 0.58, "1000 T nm": 14.0}, "PBEsol": {"100 T nm": 0.53, "1000 T nm": 13.0}, "LAK": {"100 T nm": 0.67, "1000 T nm": 14.0}, "HSE06": {"100 T nm": 0.67, "1000 T nm": 15.0}, "r²SCAN with spin–orbit coupling": {"100 T nm": 0.49, "1000 T nm": 13.0}}, "in_r²SCAN_at_100_T_nm": {"field along x": {"current along x": 0.88, "current along y": 2.3, "current along z": 0.46}, "field along y": {"current along x": 2.3, "current along y": 0.86, "current along z": 0.46}, "field along z": {"current along x": 0.76, "current along y": 0.76, "current along z": 0.015}}}, "Fermi_surface": {"r²SCAN": {"rho_lambda_1e-16_ohm_m2": {"along a": 37.8, "along c": 9.86, "mean": 19.4}, "mean_speed_1e5_m_s": 5.7, "ballistic_conductance_1e15_S_m2": {"(0001)": 0.575, "(10-10)": 0.235, "(11-20)": 0.234, "(10-11)": 0.523}}, "PBEsol": {"rho_lambda_1e-16_ohm_m2": {"along a": 36.0, "along c": 10.1, "mean": 19.4}, "mean_speed_1e5_m_s": 5.15, "ballistic_conductance_1e15_S_m2": {"(0001)": 0.567, "(10-10)": 0.244, "(11-20)": 0.242, "(10-11)": 0.517}}, "LAK": {"rho_lambda_1e-16_ohm_m2": {"along a": 39.2, "along c": 9.73, "mean": 19.5}, "mean_speed_1e5_m_s": 5.86, "ballistic_conductance_1e15_S_m2": {"(0001)": 0.578, "(10-10)": 0.229, "(11-20)": 0.227, "(10-11)": 0.526}}, "HSE06": {"rho_lambda_1e-16_ohm_m2": {"along a": 36.8, "along c": 9.79, "mean": 19.2}, "mean_speed_1e5_m_s": 6.56, "ballistic_conductance_1e15_S_m2": {"(0001)": 0.578, "(10-10)": 0.239, "(11-20)": 0.239, "(10-11)": 0.529}}, "r²SCAN with spin–orbit coupling": {"rho_lambda_1e-16_ohm_m2": {"along a": 38.5, "along c": 9.88, "mean": 19.6}, "mean_speed_1e5_m_s": 5.62, "ballistic_conductance_1e15_S_m2": {"(0001)": 0.574, "(10-10)": 0.234, "(11-20)": 0.232, "(10-11)": 0.521}}}, "at_0_K": {"Hall_coefficient_1e-10_m3_C": {"r²SCAN": {"equal_mean_free_paths": {"field along a": 1.95, "field along c": 16.7, "mean": 6.88}, "equal_relaxation_times": {"field along a": 2.41, "field along c": 21.7, "mean": 8.84}}}, "largest_change_of_a_component_with_finer_meshes_and_sheets_in_r²SCAN": {"equal_mean_free_paths": {"1e-10_m3_C": 0.054, "percent_of_the_largest_component": 0.3}, "equal_relaxation_times": {"1e-10_m3_C": 0.026, "percent_of_the_largest_component": 0.1}}}, "copper_calculated_likewise": {"Hall_coefficient_at_295_K_1e-10_m3_C": {"with_the_phonons'_scattering": {"r²SCAN": -0.399, "PBEsol": -0.389, "RPBE": -0.477}, "equal_mean_free_paths": {"r²SCAN": -0.357, "PBEsol": -0.358, "LAK": -0.35, "HSE06": -0.375}, "equal_relaxation_times": {"r²SCAN": -0.452, "PBEsol": -0.453, "LAK": -0.444, "HSE06": -0.472}}, "transverse_magnetoresistance_at_100_T_nm_percent": {"r²SCAN": 0.027, "PBEsol": 0.027, "LAK": 0.027, "HSE06": 0.028}}, "structure_in_r²SCAN": {"conventional_cell": {"lengths_A": [7.4583, 7.4583, 3.911], "angles_deg": [90.0, 90.0, 120.0]}, "primitive_vectors_A": [[7.4583, 0.0, 0.0], [-3.7292, 6.4591, 0.0], [0.0, 0.0, 3.911]], "fractional_sites": [["Y", 0.4101, 0.0, 0.0], ["Y", 0.0, 0.4101, 0.0], ["Y", 0.5899, 0.5899, 0.0], ["Cu", 0.0, 0.0, 0.0], ["Cu", 0.3333, 0.6667, 0.5], ["Cu", 0.6667, 0.3333, 0.5], ["In", 0.7458, 0.0, 0.5], ["In", 0.0, 0.7458, 0.5], ["In", 0.2542, 0.2542, 0.5]]}, "notes_on_the_results": {"doubts": ["In HSE06 the program warned of a possible lower state, with a gap or unpaired spins, though true metals can get that warning too. None was searched for.", "In r²SCAN its ρλ differs 3.8-fold between directions, so a polycrystal's Hall coefficient can lie far from this mean."]}, "run_times": ["r²SCAN relaxation of the crystal, with a search for lower electronic states, in our DFT code (9 atoms): 202 s on 32 vCPUs (Intel Xeon).", "r²SCAN Fermi sheets at 295 K, with their orbits in a magnetic field, in our DFT code (9 atoms): 345 s on 16 vCPUs (Intel Xeon).", "r²SCAN Fermi sheets at 0 K, with their orbits in a magnetic field, in our DFT code, 2 runs (9 atoms): 34 to 41 s each on 16 vCPUs (AMD EPYC, Intel Xeon).", "PBEsol Fermi sheets at 295 K, with their orbits in a magnetic field, in our DFT code (9 atoms): 81 s on 16 vCPUs (AMD EPYC).", "LAK Fermi sheets at 295 K, with their orbits in a magnetic field, in our DFT code (9 atoms): 84 s on 16 vCPUs (Intel Xeon).", "HSE06 Fermi sheets at 295 K, with their orbits in a magnetic field, in our DFT code (9 atoms): 219 s on 16 vCPUs (Intel Xeon).", "r²SCAN with spin–orbit coupling Fermi sheets at 295 K, with their orbits in a magnetic field, in our DFT code (9 atoms): 113 s on 16 vCPUs (AMD EPYC)."]}